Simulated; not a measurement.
{"formula": "Cs2MgPo2", "space_group": "Ibam", "property": "relaxed structure and formation energy", "method": {"name": "r²SCAN+rVV10", "program": "our DFT code", "known_error": "On compounds with a large volume per atom in our tests, it missed measured formation enthalpies by 0.06 eV per atom and volumes by 1.7% on average."}, "notes": ["A learned potential took the relaxation's first steps, and DFT finished it. No distortion of lower symmetry was looked for, except any that an order of spins or orbitals brings, so the crystal may be unstable against one.", "The values with spin–orbit coupling rest on a further run, with no atom moved. All the others leave it out. In our tests on six compounds, our DFT code and VASP differed by 0.01 eV per atom on average in the coupling's effect on the formation energy.", "The hull is built from a list of measured and predicted phases of these elements, in the same method. Most of those were relaxed by a learned potential and then loosely by DFT, which in a few left the potential's cell as it was.", "Without spin–orbit coupling, which lowers free atoms of Tl, Pb, Bi and Po, the cohesive energy is too high.", "The density takes Po's mass number as 209.", "Our list of phases has no other structure of this formula, so none was compared.", "Nearly all the compounds of Po from which the hull is built are copies of like elements' compounds, so a missing competing phase is likelier than usual.", "Polonium has no stable isotope, so this crystal is radioactive.", "Without spin–orbit coupling, the gap in r²SCAN+rVV10 of a compound of Pb, Bi or Po can be far wider than the real one, as it is in PbTe and Bi₂Te₃.", "With spin–orbit coupling a gap in r²SCAN+rVV10 is usually too narrow, so it needn't be nearer the real one than the gap without."], "values": {"formation_energy_eV_per_atom": -1.101, "energy_above_hull_meV_per_atom": 0, "cohesive_energy_eV_per_atom": 2.75, "band_gap_eV": 2.01, "gap_is_direct": false, "least_direct_gap_eV": 2.26, "density_g_per_cm3": 5.0, "volume_Å3_per_atom": 47.04, "magnetic_order": "none", "formation_energy_with_spin_orbit_eV_per_atom": -1.019, "band_gap_with_spin_orbit_eV": 1.65, "least_direct_gap_with_spin_orbit_eV": 1.66, "dimensions_of_bonding": 3, "is_polar": false, "nearest_neighbours_Å": {"Mg–Po": 2.9, "Cs–Po": 3.92}, "neighbours": {"Cs": "6 Po at 3.92 to 4.27 Å, 2 Mg at 3.97 Å and 2 Cs at 4.62 Å", "Mg": "4 Po at 2.90 Å, 2 Mg at 3.71 Å and 4 Cs at 3.97 Å", "Po": "2 Mg at 2.90 Å (79° apart) and 6 Cs at 3.92 to 4.27 Å"}, "lowest_mixture_of_other_formulas": [{"formula": "Cs6MgPo4", "space_group": "P6_3mc", "share_of_atoms": 0.55, "formation_energy_eV_per_atom": -1.128, "structure_is_by_analogy": true}, {"formula": "Cs2Mg3Po4", "space_group": "Ibam", "share_of_atoms": 0.45, "formation_energy_eV_per_atom": -1.002, "structure_is_by_analogy": true}], "energy_above_that_mixture_meV_per_atom": -29}, "structure": {"cell": {"a": 8.124, "b": 15.602, "c": 7.422}, "sites": [["Cs", "8j", 0.1697, 0.3551, 0], ["Mg", "4a", 0, 0, 0.25], ["Po", "8j", 0.1889, 0.1039, 0]], "relaxed_in": "r²SCAN+rVV10", "before_relaxation": {"source": "a guess, made by putting other elements into another crystal's structure, with its cell estimated from like compounds, by learned potentials and a fit to DFT's volumes", "space_group": "Ibam", "cell": {"a": 8.191, "b": 15.623, "c": 7.464}, "sites": [["Cs", "8j", 0.173, 0.3559, 0], ["Mg", "4a", 0, 0, 0.25], ["Po", "8j", 0.1848, 0.1029, 0]]}}, "notes_on_the_results": {"notes": ["The formation energy is relative to bcc Cs, hcp Mg and simple cubic Po.", "The relaxed crystal is itself among the listed phases, one built by analogy with a form of Cs₂MgTe₂.", "No moments survive from a start with parallel spins.", "The band gap is indirect, from the zone-boundary point k = (0, 1, 0) to Γ. The least direct gap lies at Γ. Here k is in the reciprocal axes of the conventional cell."]}, "run_times": {"relaxation_and_ground_state": ["The learned potential PET-MAD, first guess at the structure, which DFT may not use (10 atoms): 9 s on 4 vCPUs (Intel Xeon).", "Our DFT code, r²SCAN+rVV10 single point, 2 runs (10 atoms): 33 s (16 k-points) and 1.8 min (3×3×3 k-mesh, spin-polarised) on 4 vCPUs (Intel Xeon).", "Our DFT code, r²SCAN+rVV10 relaxation (10 atoms, 3×3×3 k-mesh, 13 steps): 8.0 min on 4 vCPUs (Intel Xeon).", "Our DFT code, r²SCAN+rVV10 relaxation (10 atoms, 75 k-points, 2 steps): 36 s on 16 vCPUs (Intel Xeon).", "Our DFT code, r²SCAN+rVV10 single point with band energies (10 atoms, 3×3×3 k-mesh, bands at 58 k-points): 13 s on 16 vCPUs (AMD EPYC).", "Our DFT code, r²SCAN+rVV10 single point with band energies (10 atoms, 3×3×3 k-mesh, bands at 16 k-points): 54 s on 4 vCPUs (Intel Xeon).", "Our DFT code, r²SCAN+rVV10+SOC single point with band energies, 2 runs (10 atoms, 16 k-points): 75 s (bands at 11 k-points) and 4.2 min (with a search for the band edges over many further k-points) on 16 vCPUs.", "Together these used 2.4 vCPU-hours."]}}